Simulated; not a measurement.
{"capacitor": "A film of tetragonal (P4mm) KNbO₃ (001), 16 cation planes thick, ending in NbO₂ below and KO above, at the polar bulk's lattice, between Co-ended CoAl(001) electrodes", "model": "It's a periodic stack at 0 K, which starts as one domain with abrupt, coherent interfaces, though the search may move their outermost anions. One slab of the electrode joins the film's top to the next image's bottom, which shorts the capacitor. The cell's area is 15.8 Å², each plane has 1 of the film's cations, and the electrodes are strained onto it. All but three planes at each face of the film move sideways as one, so in its middle the octahedra can't tilt, nor the film polarise in its plane. Each electrode is centred on the fourfold axis of a simple perovskite's cell, and the stack is held to whatever symmetry it has.", "method": "Plane-wave PAW DFT in VASP 6.6.1 at 520 eV, with 9 irreducible k-points, Gaussian smearing of 0.15 eV and no spin. For each face the learned potential PET-MAD proposed structures, from the registries that keep a simple perovskite's fourfold axis, at one orientation of the electrode. The whole stack's atoms and its third cell vector were then relaxed in r²SCAN+rVV10, with PET-MAD proposing the steps. Every other method is a single point on that structure. A barrier is the distance from the Fermi level to the film's band edge, extrapolated to its outermost cations along the straight line of the electrostatic potential at its middle's atoms, whose slope is the field. In a polar (001) fluorite that line is fitted with a tail from each face, which falls to 31% a plane, so its field is the one that the middle would have without the faces' distortions. r²SCAN+rVV10's edges are those of a crystal that repeats the film's middle, on a Γ-centred mesh and without spin–orbit coupling. Each other method's edges are those, moved by its difference from r²SCAN+rVV10 in the bulk. r²SCAN+rVV10, PBEsol, LDA and RPBE, whose gaps are too small, are each self-consistent in the whole stack. The values with HSE06's edges keep r²SCAN+rVV10's potential and Fermi level in the stack. The polarisation is the Berry phase of the crystal that repeats the middle, and the displacement field adds the electrons' response to the film's field, by PBEsol's optical permittivity. A layer's offset is null where it lacks a fifth or more of the bulk's anions. A contact is a pair within 1.2 times the sum of its covalent radii, and isn't a bond where anions lie between two metals.", "known_errors": "These ideal interfaces miss our marks against measured ones, which are rough, oxidised and full of defects. Our 52 barriers with HSE06's edges are a mean of 0.6 eV (28%) off, counting three that we couldn't calculate as wholly wrong, and their changes between electrodes 0.47 eV (94%), with 71% of signs right. In GaN the Fermi level always came out too near the valence band, by up to 1.2 eV. In our own tests, HSE06 in the whole stack differed from its edges alone by a mean of 0.15 eV, and by up to 0.7 (25%). An electrode twice as thick moved two stacks' barriers by up to 0.07 eV (3%), and Quantum ESPRESSO matched VASP's PBEsol barriers to a mean of 0.01 eV (under 1%). The barriers' changes on switching also miss our mark. Eight are a mean of 0.7 eV (130%) from measured ones, which is worse than guessing no change. SrRuO₃'s screening length on BaTiO₃ is 2.1 and 3.4 times two measured ones. An electrode twice as thick moved two stacks' changes by 0.05 eV (14 and 10%). Faces of nearly the same energy can have very different barriers, and the search can miss a lower one. Between HfO₂, Hf₀.₅Zr₀.₅O₂ and ZrO₂ on one electrode, beyond the usual shift between those films, 30% of the barriers differed by over 0.25 eV (14% of their mean), and the worst by 2.5 eV, which can reverse the change on switching. So such a difference may come from the face that was found, and not from the film or electrode.", "numerical_checks": {"polarised_upwards": "The relaxation took 7 DFT points, and left a largest force of 0.032 eV/Å. A single point with spin ended with moments of up to 0.89 µB, on Co, and an energy 0.042 eV a cell lower. A finer k-mesh moves PBEsol's barriers by up to 0.098 eV (6.3% of its gap), and the voltage across the film from -0.523 to -0.415 V (by 21%). Spin moves r²SCAN+rVV10's barriers by up to 0.083 eV (4.2% of its gap), and the voltage across the film from -0.612 to -0.708 V (by 16%).", "polarised_downwards": "The relaxation took 9 DFT points, and left a largest force of 0.019 eV/Å. A single point with spin ended with moments of up to 0.89 µB, on Co, and an energy 0.039 eV a cell lower. A finer k-mesh moves PBEsol's barriers by up to 0.104 eV (6.7% of its gap), and the voltage across the film from -0.486 to -0.364 V (by 25%). Spin moves r²SCAN+rVV10's barriers by up to 0.085 eV (4.3% of its gap), and the voltage across the film from -0.555 to -0.658 V (by 19%)."}, "doubts": ["Some of these results are doubtful; see the notes after them."], "the_film's_bulk": {"lattice": "stress-free", "atoms_in_its_cell": 5, "that_cell's_r²SCAN+rVV10_edges_A": [3.97, 3.97, 4.063], "angles_deg": [90.0, 90.0, 90.0], "gaps_eV": {"r²SCAN+rVV10": 1.98, "PBEsol": 1.55, "LDA": 1.53, "RPBE": 1.64, "TASK": 2.44, "HSE06": 2.91}, "the_polar_phase's_r²SCAN+rVV10_polarisation_across_the_film_uC_per_cm2": 37.8, "its_PBEsol_optical_permittivity": 5.02}, "the_electrodes": {"crystal": "CsCl-type CoAl", "face": "Co-ended CoAl(001)", "r²SCAN+rVV10_bulk_a_b_c_A": [2.817, 2.817, 2.817], "principal_strains_to_fit_the_film_percent": [-0.3, -0.3], "atomic_planes": 7, "atoms_in_its_first_plane": {"Co": 2}}, "polarised_upwards": {"outcome": "It stays polar, with 81% of the bulk's polarisation across its middle.", "between_the_outermost_cation_planes_A": 29.96, "barriers_at_the_bottom_and_top_eV": {"HSE06's edges on r²SCAN+rVV10's line-up": {"for_holes": [2.24, 2.85]}, "r²SCAN+rVV10": {"for_electrons": [0.44, -0.17], "for_holes": [1.53, 2.15]}, "PBEsol": {"for_electrons": [0.29, -0.24], "for_holes": [1.26, 1.78]}, "LDA": {"for_electrons": [0.26, -0.23], "for_holes": [1.26, 1.75]}, "RPBE": {"for_electrons": [0.32, -0.22], "for_holes": [1.32, 1.86]}, "PBEsol_on_a_finer_k-mesh": {"for_electrons": [0.28, -0.14], "for_holes": [1.27, 1.68]}, "r²SCAN+rVV10_with_spin": {"for_electrons": [0.46, -0.25], "for_holes": [1.52, 2.23]}}, "r²SCAN+rVV10_in_the_middle": {"upward_polarisation_of_its_structure_at_no_field_uC_per_cm2": 30.5, "upward_displacement_field_uC_per_cm2": 29.6, "strain_across_the_film_percent": -0.6}, "r²SCAN+rVV10_cation_planes_from_the_bottom": {"height_A": [0.0, 2.0, 4.05, 6.01, 8.09, 10.05, 12.12, 14.08, 16.16, 18.12, 20.2, 22.16, 24.24, 26.17, 28.28, 29.96], "cations'_offset_above_their_layer's_anions_A": [0.05, 0.1, 0.12, 0.08, 0.13, 0.08, 0.13, 0.08, 0.13, 0.08, 0.13, 0.08, 0.13, 0.05, 0.14, -0.21], "that_offset_in_the_bulk_A": [0.16, 0.11, 0.16, 0.11, 0.16, 0.11, 0.16, 0.11, 0.16, 0.11, 0.16, 0.11, 0.16, 0.11, 0.16, 0.11], "states_at_the_Fermi_level_per_eV_and_cation": [0.15, 0.0033, 0.014, 0.00027, 0.0016, 2.6e-05, 0.00024, 4.5e-06, 0.00016, 7e-06, 0.00077, 4.7e-05, 0.0054, 0.0011, 0.11, 0.02], "cations'_mean_Bader_charge_e": [2.54, 0.84, 2.85, 0.83, 2.86, 0.83, 2.86, 0.83, 2.86, 0.83, 2.86, 0.83, 2.86, 0.83, 2.8, 0.77]}, "r²SCAN+rVV10_interfaces": {"bottom": {"outermost_cations_to_the_electrode's_first_plane_A": 1.94, "that_plane's_buckling_A": 0.0, "outermost_non-metals'_heights_beyond_those_cations_A": {"O": [0.05, 0.05]}, "contacts_from_the_film_to_the_electrode": [{"pair": "O–Co", "per_nm2": 12.7, "shortest_and_mean_A": [1.89, 1.89]}, {"pair": "Nb–Co", "per_nm2": 25.4, "shortest_and_mean_A": [2.78, 2.78]}, {"pair": "Nb–Al", "per_nm2": 6.3, "shortest_and_mean_A": [3.25, 3.25]}], "Bader_charge_of_the_electrode's_nearer_half_e_per_nm2": 1.06, "outermost_non-metals'_mean_Bader_charges_e": {"O": -1.19}, "search": "Of 4 structures relaxed on PET-MAD, no other was distinct and low enough to try in DFT."}, "top": {"outermost_cations_to_the_electrode's_first_plane_A": 2.26, "that_plane's_buckling_A": 0.24, "outermost_non-metals'_heights_beyond_those_cations_A": {"O": [0.21]}, "contacts_from_the_film_to_the_electrode": [{"pair": "O–Co", "per_nm2": 6.3, "shortest_and_mean_A": [1.94, 1.94]}, {"pair": "K–Co", "per_nm2": 31.7, "shortest_and_mean_A": [2.39, 3.3]}], "Bader_charge_of_the_electrode's_nearer_half_e_per_nm2": 0.91, "outermost_non-metals'_mean_Bader_charges_e": {"O": -1.16}, "search": "Of 4 structures relaxed on PET-MAD, no other was distinct and low enough to try in DFT."}}, "r²SCAN+rVV10_structure": {"formula": "Nb8O24K8Co8Al6", "cell_A": [[3.97, 0.0, 0.0], [0.0, 3.97, 0.0], [0.0, 1.985, 42.472]], "atoms_x_y_z_A": "Co 0.00 1.98 -4.69; Co 1.98 0.00 -4.69; Al 1.98 1.98 -3.25; Al 0.00 0.00 -3.24; Co 0.00 1.98 -1.94; Co 1.98 0.00 -1.94; O 1.98 0.00 -0.05; O 0.00 1.98 -0.05; Nb 1.98 1.98 0.00; O 1.98 1.98 1.90; K 0.00 0.00 2.00; O 1.98 0.00 3.93; O 0.00 1.98 3.93; Nb 1.98 1.98 4.05; O 1.98 1.98 5.94; K 0.00 0.00 6.01; O 1.98 0.00 7.96; O 0.00 1.98 7.96; Nb 1.98 1.98 8.09; O 1.98 1.98 9.97; K 0.00 0.00 10.05; O 1.98 0.00 12.00; O 0.00 1.98 12.00; Nb 1.98 1.98 12.12; O 1.98 1.98 14.01; K 0.00 0.00 14.08; O 1.98 0.00 16.03; O 0.00 1.98 16.03; Nb 1.98 1.98 16.16; O 1.98 1.98 18.04; K 0.00 0.00 18.12; O 1.98 0.00 20.07; O 0.00 1.98 20.07; Nb 1.98 1.98 20.20; O 1.98 1.98 22.08; K 0.00 0.00 22.16; O 1.98 0.00 24.11; O 0.00 1.98 24.11; Nb 1.98 1.98 24.24; O 1.98 1.98 26.12; K 0.00 0.00 26.17; O 1.98 0.00 28.14; O 0.00 1.98 28.14; Nb 1.98 1.98 28.28; K 0.00 0.00 29.96; O 1.98 1.98 30.17; Co 1.98 1.98 32.11; Co 0.00 0.00 32.35; Al 1.98 0.00 33.53; Al 0.00 1.98 33.53; Co 1.98 1.98 34.97; Co 0.00 0.00 34.98; Al 1.98 0.00 36.38; Al 0.00 1.98 36.38"}}, "polarised_downwards": {"outcome": "Its polarisation reversed.", "between_the_outermost_cation_planes_A": 29.98, "barriers_at_the_bottom_and_top_eV": {"r²SCAN+rVV10": {"for_electrons": [0.4, -0.16], "for_holes": [1.58, 2.13]}, "PBEsol": {"for_electrons": [0.26, -0.23], "for_holes": [1.29, 1.77]}, "LDA": {"for_electrons": [0.23, -0.23], "for_holes": [1.29, 1.75]}, "RPBE": {"for_electrons": [0.29, -0.21], "for_holes": [1.35, 1.85]}, "PBEsol_on_a_finer_k-mesh": {"for_electrons": [0.24, -0.12], "for_holes": [1.31, 1.67]}, "r²SCAN+rVV10_with_spin": {"for_electrons": [0.42, -0.24], "for_holes": [1.56, 2.22]}}, "r²SCAN+rVV10_in_the_middle": {"upward_polarisation_of_its_structure_at_no_field_uC_per_cm2": 30.8, "upward_displacement_field_uC_per_cm2": 30.0, "strain_across_the_film_percent": -0.6}, "r²SCAN+rVV10_cation_planes_from_the_bottom": {"height_A": [0.0, 2.01, 4.06, 6.02, 8.1, 10.06, 12.14, 14.09, 16.17, 18.13, 20.21, 22.17, 24.25, 26.19, 28.29, 29.98], "cations'_offset_above_their_layer's_anions_A": [0.06, 0.1, 0.13, 0.08, 0.13, 0.08, 0.13, 0.08, 0.13, 0.08, 0.13, 0.08, 0.13, 0.06, 0.14, -0.2], "that_offset_in_the_bulk_A": [-0.16, -0.11, -0.16, -0.11, -0.16, -0.11, -0.16, -0.11, -0.16, -0.11, -0.16, -0.11, -0.16, -0.11, -0.16, -0.11], "states_at_the_Fermi_level_per_eV_and_cation": [0.15, 0.0033, 0.014, 0.00027, 0.0016, 2.7e-05, 0.00024, 4.6e-06, 0.00016, 6.6e-06, 0.00072, 4.3e-05, 0.0049, 0.0011, 0.11, 0.02], "cations'_mean_Bader_charge_e": [2.55, 0.84, 2.85, 0.83, 2.86, 0.83, 2.86, 0.83, 2.86, 0.83, 2.86, 0.83, 2.86, 0.83, 2.8, 0.77]}, "r²SCAN+rVV10_interfaces": {"bottom": {"outermost_cations_to_the_electrode's_first_plane_A": 1.95, "that_plane's_buckling_A": 0.0, "outermost_non-metals'_heights_beyond_those_cations_A": {"O": [0.06, 0.06]}, "contacts_from_the_film_to_the_electrode": [{"pair": "O–Co", "per_nm2": 12.7, "shortest_and_mean_A": [1.89, 1.89]}, {"pair": "Nb–Co", "per_nm2": 25.4, "shortest_and_mean_A": [2.78, 2.78]}, {"pair": "Nb–Al", "per_nm2": 6.3, "shortest_and_mean_A": [3.26, 3.26]}], "Bader_charge_of_the_electrode's_nearer_half_e_per_nm2": 1.06, "outermost_non-metals'_mean_Bader_charges_e": {"O": -1.19}, "search": "Of 4 structures relaxed on PET-MAD, no other was distinct and low enough to try in DFT."}, "top": {"outermost_cations_to_the_electrode's_first_plane_A": 2.26, "that_plane's_buckling_A": 0.24, "outermost_non-metals'_heights_beyond_those_cations_A": {"O": [0.2]}, "contacts_from_the_film_to_the_electrode": [{"pair": "O–Co", "per_nm2": 6.3, "shortest_and_mean_A": [1.94, 1.94]}, {"pair": "K–Co", "per_nm2": 31.7, "shortest_and_mean_A": [2.38, 3.3]}], "Bader_charge_of_the_electrode's_nearer_half_e_per_nm2": 0.92, "outermost_non-metals'_mean_Bader_charges_e": {"O": -1.16}, "search": "Of 4 structures relaxed on PET-MAD, no other was distinct and low enough to try in DFT."}}, "r²SCAN+rVV10_structure": {"formula": "K8O24Nb8Co8Al6", "cell_A": [[3.97, 0.0, 0.0], [0.0, 3.97, 0.0], [0.0, 1.985, 42.484]], "atoms_x_y_z_A": "Al 1.98 1.98 -6.10; Al 0.00 0.00 -6.10; Co 0.00 1.98 -4.69; Co 1.98 0.00 -4.69; Al 1.98 1.98 -3.26; Al 0.00 0.00 -3.25; Co 0.00 1.98 -1.95; Co 1.98 0.00 -1.95; O 1.98 0.00 -0.06; O 0.00 1.98 -0.06; Nb 1.98 1.98 0.00; O 1.98 1.98 1.90; K 0.00 0.00 2.01; O 1.98 0.00 3.93; O 0.00 1.98 3.93; Nb 1.98 1.98 4.06; O 1.98 1.98 5.94; K 0.00 0.00 6.02; O 1.98 0.00 7.97; O 0.00 1.98 7.97; Nb 1.98 1.98 8.10; O 1.98 1.98 9.98; K 0.00 0.00 10.06; O 1.98 0.00 12.01; O 0.00 1.98 12.01; Nb 1.98 1.98 12.14; O 1.98 1.98 14.02; K 0.00 0.00 14.09; O 1.98 0.00 16.05; O 0.00 1.98 16.05; Nb 1.98 1.98 16.17; O 1.98 1.98 18.06; K 0.00 0.00 18.13; O 1.98 0.00 20.09; O 0.00 1.98 20.09; Nb 1.98 1.98 20.21; O 1.98 1.98 22.10; K 0.00 0.00 22.17; O 1.98 0.00 24.12; O 0.00 1.98 24.12; Nb 1.98 1.98 24.25; O 1.98 1.98 26.13; K 0.00 0.00 26.19; O 1.98 0.00 28.15; O 0.00 1.98 28.15; Nb 1.98 1.98 28.29; K 0.00 0.00 29.98; O 1.98 1.98 30.18; Co 1.98 1.98 32.12; Co 0.00 0.00 32.36; Al 1.98 0.00 33.54; Al 0.00 1.98 33.54; Co 1.98 1.98 34.98; Co 0.00 0.00 34.99"}}, "notes_on_the_results": {"doubts": ["With the film polarised upwards, in r²SCAN+rVV10 a band edge at a face is past the Fermi level, so carriers have spilled into the film. ", "With the film polarised downwards, it didn't keep its starting state throughout. Its polarisation reversed.", "With the film polarised downwards, a finer k-mesh moves PBEsol's barriers by up to 0.104 eV (6.7% of its gap), and the voltage across the film from -0.486 to -0.364 V (by 25%).", "With the film polarised downwards, in r²SCAN+rVV10 a band edge at a face is past the Fermi level, so carriers have spilled into the film. "]}, "run_times": ["r²SCAN+rVV10 relaxation of the film's bulk crystal in VASP (5 atoms): 540 s on 32 vCPUs (AMD EPYC).", "r²SCAN+rVV10, PBEsol, LDA, RPBE, TASK band edges of the film's bulk crystal in VASP (5 atoms): 44 s on 32 vCPUs (AMD EPYC).", "HSE06 band edges of the film's bulk crystal in VASP (5 atoms): 736 s on 32 vCPUs (AMD EPYC).", "r²SCAN+rVV10 Berry phases and PBEsol optical permittivity of the film's bulk crystal in VASP (5 atoms): 486 s on 32 vCPUs (AMD EPYC).", "r²SCAN+rVV10 relaxation of an electrode's bulk crystal in VASP (2 atoms): 168 s on 16 vCPUs (AMD EPYC).", "search for an interface's structure with the learned potential PET-MAD, 4 runs (31 to 32 atoms): 26 to 36 s each on 8 vCPUs (Intel Xeon).", "first relaxation of a capacitor with the learned potential PET-MAD, 2 runs (54 atoms): 10 to 11 s each on 8 vCPUs (Intel Xeon).", "r²SCAN+rVV10 relaxation of a capacitor in VASP, with steps from PET-MAD, 2 runs (54 atoms): 1,318 to 2,707 s each on 32 vCPUs (AMD EPYC).", "r²SCAN+rVV10 single point of a capacitor in VASP, with Bader charges by critic2, 2 runs (54 atoms): 508 to 671 s each on 32 vCPUs (AMD EPYC, Intel Xeon).", "PBEsol, LDA, RPBE single points of a capacitor in VASP, 2 runs (54 atoms): 350 to 424 s each on 32 vCPUs (AMD EPYC).", "PBEsol single point of a capacitor in VASP, 2 runs (54 atoms): 410 to 437 s each on 32 vCPUs (AMD EPYC).", "r²SCAN+rVV10 single point of a capacitor with spin in VASP, 2 runs (54 atoms): 1,662 to 2,032 s each on 32 vCPUs (AMD EPYC, Intel Xeon).", "single points of a capacitor in VASP, with no result, 2 runs: 851 to 1,141 s each on 32 vCPUs (AMD EPYC).", "r²SCAN+rVV10 band edges and Berry phase of a crystal that repeats the film's middle in VASP, 2 runs (5 atoms): 79 to 81 s each on 32 vCPUs (Intel Xeon)."]}